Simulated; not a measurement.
{"formula": "ZrF4", "space_group": "P4_2/m", "property": "elastic stiffness", "method": {"name": "r²SCAN, from the stresses under strains of about 1% with the atoms relaxed, at 0 K", "program": "dft", "known_error": "In our tests of r²SCAN on semiconductors and insulators without moments, the bulk modulus was typically 6% from the measured one (167 crystals), and the shear modulus 4%, mostly too high (57)."}, "notes": ["The constants are the independent ones, in Voigt's notation, with x along a and y in the plane of a and b.", "The first three moduli are a polycrystal's, as Hill's means of Reuss's and Voigt's bounds, and they give the sound speeds and the Debye temperature. The hydrostatic bulk modulus is a single crystal's, in the limit of zero pressure. The minimum conductivity is Cahill's estimate of what vibrations alone would carry in the same solid fully disordered, at high temperature, and isn't the crystal's.", "An elastically stable crystal can still have unstable vibrations.", "The remaining notes are on the crystal's structure and ground state.", "The gap of a halide in r²SCAN is typically 25 to 35% too narrow, by our tests."], "caution": "Some of these results are doubtful; see the notes after them.", "values": {"bulk_modulus_GPa": 106, "shear_modulus_GPa": 58.4, "young_modulus_GPa": 148, "poisson_ratio": 0.27, "elastically_stable": true, "elastic_constants_GPa": {"C11": 249, "C12": 42.7, "C13": 16.1, "C33": 311, "C44": 24.1, "C66": 71.6, "C16": 9.3}, "density_g_per_cm3": 4.58, "hydrostatic_bulk_modulus_GPa": 106, "bulk_modulus_bounds_GPa": [106, 107], "shear_modulus_bounds_GPa": [43.9, 72.9], "universal_anisotropy_index": 3.3, "bulk_over_shear_modulus": 1.82, "young_moduli_along_x_y_z_GPa": [240, 240, 309], "linear_compressibilities_along_x_y_z_per_TPa": [3.26, 3.26, 2.88], "longitudinal_sound_speed_km_per_s": 6.34, "transverse_sound_speed_km_per_s": 3.57, "mean_sound_speed_km_per_s": 3.97, "debye_temperature_K": 515, "minimum_lattice_thermal_conductivity_W_per_m_K": 1.4}, "measured": ["Measured on ZrF4 (C2/c): density 4.5 g/cm³.", "Measured on ZrF4 (monoclinic, C2/c): density 4.54 g/cm³.", "Measured on ZrF4 (monoclinic, C2/c): density 4.6 g/cm³ (single crystal)."], "structure": {"cell": {"a": 7.917, "c": 7.73}, "sites": [["Zr", "8k", 0.1804, 0.3173, 0.2301], ["F", "4i", 0, 0.5, 0.2982], ["F", "4j", 0.1646, 0.4617, 0], ["F", "4j", 0.2082, 0.1715, 0], ["F", "4j", 0.3188, 0.8046, 0], ["F", "8k", 0.0597, 0.7886, 0.1928], ["F", "8k", 0.2968, 0.5638, 0.2871]], "relaxed_in": "r²SCAN", "starting_structure": "a measured one from the Crystallography Open Database"}, "ground_state": {"method": "r²SCAN", "program": "dft", "energy_above_hull_meV_per_atom": 0, "magnetic_order": "none"}, "notes_on_the_results": {"notes": ["The crystal is so anisotropic that its polycrystal's shear modulus, and what follows from that, is only a rough guide."]}, "run_times": {"this_property": ["r²SCAN relaxation in a fixed cell for the elastic constants, 5 runs (40 atoms, 36 k-points): from 11 s (1 step) to 36 s (5 steps) on 16 vCPUs (AMD EPYC), summing to 2.2 min."]}}